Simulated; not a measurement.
{"formula": "Pd9CuAg2", "space_group": "P4/mmm", "property": "orbital make-up of the electronic states", "method": {"name": "r²SCAN, with Löwdin's projections of the states", "program": "our DFT code", "known_error": "In our tests on 61 crystals, our DFT code and VASP agreed within 0.05 eV on a centre and 1 point on a share nine times in ten, but another choice of orbitals often changes a share by 10 to 60% of itself, and typically moves a centre by 0.1 eV, or by 0.3 for an early metal's d and 0.7 for a metal's p."}, "notes": ["Our DFT code projects the states on free atoms' orbitals, made orthogonal by Löwdin's method, and our own script averages over energy, so counts and shares are approximate."], "caution": "The crystal's structure or ground state is in some doubt; see the notes after the results.", "values": {"filled_shells": null, "shares_at_the_fermi_level_percent": null}, "structure": {"cell": {"a": 3.923, "c": 11.7}, "sites": [["Pd", "1a", 0, 0, 0], ["Pd", "2e", 0, 0.5, 0.5], ["Pd", "2g", 0, 0, 0.3289], ["Pd", "4i", 0, 0.5, 0.1581], ["Cu", "1c", 0.5, 0.5, 0], ["Ag", "2h", 0.5, 0.5, 0.3293]], "relaxed_in": "r²SCAN", "starting_structure": "a calculated one from the Alexandria database"}, "ground_state": {"method": "r²SCAN", "program": "our DFT code", "energy_above_hull_meV_per_atom": 9, "magnetic_order": "ferromagnetic", "kind_of_order_is_decided_in_this_method": false}, "notes_on_the_results": {"notes": ["A run for this analysis departs from the ground state's: a moment differs by 0.19 μB. So one of the two isn't converged, or they are in different states. For that reason its figures, which follow, don't count as the crystal's values. Filled states per atom, of the shells that this analysis covers, with their centre, and in brackets their mean energies around the 10% and the 90% mark: Pd 4d, 9.3 electrons at −2.39 eV (−4.60 to −0.59); Cu 3d, 9.8 electrons at −1.96 eV (−3.59 to −0.69); Ag 4d, 9.8 electrons at −4.26 eV (−5.26 to −1.83). Energies are from the Fermi level, and states are counted down to −12 eV. A shell may have gaps between its marks, and a little weight in a distant band can pull either one far out.", "A run for this analysis departs from the ground state's: a moment differs by 0.19 μB. So one of the two isn't converged, or they are in different states. For that reason its figures, which follow, don't count as the crystal's values. States at the Fermi level, per eV and per atom of each element: Pd 4d 1.303, Cu 3d 0.150 and Ag 4d 0.063. So the states there are 90% Pd 4d, 1% Cu 3d, 1% Ag 4d and 8% in other orbitals. All the states, of both spins, per eV and atom: 1.092 at the Fermi level. Below it they average 1.047 over 0.3 eV and 1.852 over 1.5 eV, and above it 0.820 and 0.379. Within 1.5 eV of the Fermi level, and averaged over about 0.1 eV, that density is highest (2.84) at −0.70 eV. It is lowest (0.21) at +0.60 eV.", "The remaining notes are on the crystal's structure and ground state.", "The magnetic order is undecided, since the lowest states are too close to rank with confidence. DFT often gives a metal weak moments that the real one lacks, so this one's may not be real."]}, "run_times": {"this_property": ["Our DFT code, r²SCAN single point with density of states, 4 runs (12 atoms, 1,734-point k-mesh for the density of states, spin-polarised): from 49 s (243 k-points) to 2.2 min (980 k-points) on 16 vCPUs (AMD EPYC), summing to 6.1 min."]}}